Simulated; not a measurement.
{"formula": "SrAlF5", "space_group": "P2_1/c", "property": "point defect", "of": {"defect": "Ti on Al's site", "site": ["Al", "4e", 0.2961, 0.206, 0.6641]}, "method": {"name": "r²SCAN supercell at one k-point, searched from several starting structures in PBEsol, corrected for its size, and set against HSE06's band edges", "program": "VASP 6.6.1, with our DFT code for the band edges and the permittivity, and pydefect 0.10.1 for the correction", "known_error": "Twenty-nine levels of Ti to Cu, nearly all in tetrahedral semiconductors, were 0.2 eV from measured ones on average, but both in gaps of over 3.5 eV were 0.8 too high; formation energies were 0.5 eV off for Schottky and Frenkel pairs, nearly all in halides, and a like calculation of neutral oxygen vacancies was 0.8 eV off."}, "notes": ["Each charge's spin was chosen at a k-point that splits degenerate levels, and in PBEsol unless another came close there, so a higher one may be the true one. Only the nearest neighbours are listed, so longer bonds may be left out.", "The remaining notes are on the crystal's structure and ground state.", "The gap of a halide in r²SCAN is typically 25 to 35% too narrow, by our tests."], "caution": "Some of these results are doubtful; see the notes after them.", "values": {"stable_charges": null, "transition_levels": null}, "structure": {"cell": {"a": 8.93, "b": 7.446, "c": 13.425, "beta": 127.51}, "sites": [["Sr", "4e", 0.1752, 0.2183, 0.3595], ["Sr", "4e", 0.2642, 0.7202, 0.5395], ["Al", "4e", 0.2961, 0.206, 0.6641], ["Al", "4e", 0.3052, 0.6962, 0.3133], ["F", "4e", 0.0747, 0.2142, 0.6367], ["F", "4e", 0.1179, 0.7303, 0.1507], ["F", "4e", 0.1517, 0.5616, 0.3314], ["F", "4e", 0.2226, 0.611, 0.8489], ["F", "4e", 0.2295, 0.0511, 0.5428], ["F", "4e", 0.2392, 0.1111, 0.0604], ["F", "4e", 0.3704, 0.0122, 0.7757], ["F", "4e", 0.3978, 0.1628, 0.3023], ["F", "4e", 0.458, 0.6901, 0.7865], ["F", "4e", 0.4906, 0.6811, 0.4766]], "relaxed_in": "r²SCAN", "starting_structure": "a measured one from the Crystallography Open Database"}, "ground_state": {"method": "r²SCAN", "program": "our DFT code", "energy_above_hull_meV_per_atom": 0, "magnetic_order": "none"}, "notes_on_the_results": {"notes": ["Charges from +1 to −3 were calculated, in a supercell of 112 atoms whose images lie 11.6 Å apart. There, at one mean-value k-point, away from Γ, VASP relaxed 25 defect structures with PBEsol, and then, with r²SCAN, the best at each charge that the defect held. A relaxation stops, often at its first step in the second functional, once it is predicted to gain under 4 meV more in the first or 8 meV in the second, and that gain is counted. One that runs out of steps may have up to 50 meV left. The size correction (after Kumagai and Oba) uses a static permittivity of 6.6 to 7.2 by axis. Of two sites it is on the one that is lowest at a charge of +1, by 0.15 eV in PBEsol. Its other charges were started only there, and on another site its levels may differ.", "The band edges are HSE06's, by our DFT code, 9.8 eV apart. Aligned by the mean electrostatic potential, HSE06's valence-band top lies 1.12 eV below r²SCAN's, and its conduction-band bottom 0.26 eV above r²SCAN's, whose gap is 8.44 eV with the supercell's settings. Unless it is said below, a deep level stays put while those edges move, so its depth changes by that edge's shift.", "The defect's levels aren't settled, since at a charge of −1 a run didn't finish or didn't settle.", "The study goes on without counting those runs of the defect, so none of the numbers below is settled. As the Fermi level rises through the gap, the defect's charge goes from +1 to 0, then −1. (+1/0) lies 5.28 eV above the valence-band top and 4.53 eV below the conduction-band bottom. (0/−1) lies 8.10 eV above the valence-band top and 1.71 eV below the conduction-band bottom. A missing state could only deepen the donor level.", "At a charge of +1, it has 6 F at 1.84 to 1.94 Å, where Al had 6 F at 1.78 to 1.89 Å. At a charge of 0, with one unpaired electron and 94% of the atoms' spin on one Ti, it has 6 F at 1.92 to 2.05 Å, where Al had 6 F at 1.78 to 1.89 Å. At a charge of −1, with two unpaired electrons and 97% of the atoms' spin on one Ti, it has 6 F at 2.05 to 2.16 Å, where Al had 6 F at 1.78 to 1.89 Å.", "Formation energy, not settled: −0.06 eV with the Fermi level in mid-gap (−4.97 eV at the valence-band top and −1.40 eV at the conduction-band bottom), under the conditions of growth that favour the defect most, with chemical potentials, counted from the elements at 0 K, of −0.18 eV for Ti and −1.15 eV for Al, in equilibrium with solid TiF₃ from the Materials Project and solid Sr₂TiF₇ (structure by analogy). Where the energy is below zero, the defect would form until it had moved the Fermi level.", "At a charge of 0 the defect can capture a hole from the valence-band top, which frees 5.28 eV. Its luminescence isn't settled, since its levels aren't, so these numbers are only for information. The atoms then move, by 2.4 amu^½ Å in mass-weighted distance, and give 1.78 eV to phonons, so the emission peaks at 3.51 eV. Of that relaxation, 0.60 eV is the correction for the cell's size, mostly for the ions' polarisation beyond it. The motion and its forces are only those within the cell. By the forces that set off that motion, the phonons' mean energy is 64 meV, and so the Huang–Rhys factor is 28. That makes the band 0.79 eV wide at half its height in the cold, and 0.86 eV at 300 K. The two states' parabolas cross 1.7 eV up, which is the classical barrier to capture without light. Any error in HSE06's gap passes into these energies.", "At a charge of −1 at least one starting structure didn't settle, or rearranged the whole cell, and is left out. Where Ti has a partly filled d or f shell, its levels are less sure, since r²SCAN misplaces such a shell."]}, "run_times": {"this_property": ["Our DFT code, r²SCAN single point (56 atoms, 18 k-points): 13 s on 16 vCPUs (Intel Xeon).", "Our DFT code, HSE06 single point with band energies (56 atoms, 8 k-points, bands at 2 k-points): 1.7 min on 32 vCPUs (AMD EPYC).", "Our DFT code, r²SCAN single point with band energies (56 atoms, 36 k-points, bands at 4 k-points): 33 s on 16 vCPUs (Intel Xeon).", "Our DFT code, r²SCAN DFPT Γ-point phonons, permittivity and Born charges with their ground state (56 atoms, 18 k-points, further k-points of its own for the field's response): 5.7 min on 16 vCPUs (Intel Xeon).", "pydefect, finite-size charge corrections, 26 runs: 2 to 4 s each on 4 vCPUs (AMD EPYC), summing to 60 s.", "Its runs, timed or not, include those on the perfect crystal, and any on an element, but not those behind its hull of competing phases."]}}